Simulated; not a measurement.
{"material": "amorphous Si₅₈Al₄₂ oxide", "family": "silicate glasses and oxynitrides", "design": {"base": "Si", "second": "Al", "second_percent": 42, "third": null, "third_percent": 0, "fourth": null, "fourth_percent": 0, "nitrogen": 0}, "nominal_atomic_percent": {"Al": 15.05, "O": 64.16, "Si": 20.79}, "method": "One cell of this glass, which learned potentials quenched from the melt and DFT then relaxed. One cell's values scatter about the glass's. Springs kept the hot anions from pairing. So fast a quench leaves more disorder than a real glass has, and the composition may really crystallise or unmix. VASP then calculated the cells in r²SCAN+rVV10 at one k-point, without spin. A cell counts as relaxed if no force is over 0.15 eV/Å. A learned potential proposes how the ions follow a strain or a field, and directions in which it slides are pinned. That can leave one cell's modulus a fifth too high. The moduli are Voigt's averages, an upper bound. Neighbours are counted within 1.32 times the cation's usual distance to its three nearest anions, and their means are over the cations. The mean bond length averages each kind of bond's median. The formation energy is from the elements' crystals and molecules, whose runs had their own cutoff and k-meshes, with no correction. The electrons' responses are plain r²SCAN's. The spectrum is of independent electrons on a finer mesh, with the empty bands raised by HSE06's shift. Tauc's line is fitted where α is 30,000 to 200,000 per cm, and no gap is given where it ends well below the cells' lowest transitions. The index is at 633 nm, from ε∞ in a finite field, with that spectrum's dispersion.", "check_against_measurements": {"summary": "Against measurements on dense films and bulk glasses of oxides and oxynitrides, this method's mean error, and its root-mean-square error in a change, were: density 1% low and 5% (45 cases); Young's modulus 18% low and 21% (29 cases); index 1% high and 3% (34 cases); dielectric constant κ 3% low and 37% (76 cases); Tauc gap 13% low and 23% (31 cases, and 1 with no value). Over amorphous materials of all sorts, they were 1% high and 2% for 50 bond lengths, and 1% high and 13% for 53 coordination numbers. No formation energy or thermal conductivity was compared.", "properties": {"density": {"bar": "met", "least_change_taken_as_resolved": "12%"}, "Young's modulus": {"bar": "missed, with an error in a change of 21% (23% among films), against a bar of 11% and 64% for predicting no change", "least_change_taken_as_resolved": "26%"}, "refractive index": {"bar": "missed, with an error in a change of 4.1% among films, against a bar of 3.5% and 19% for predicting no change", "least_change_taken_as_resolved": "7%"}, "dielectric constant κ": {"bar": "missed, with an error in a change of 37% (45% among films), against a bar of 15% and 90% for predicting no change", "least_change_taken_as_resolved": "57%"}, "Tauc gap": {"bar": "missed, with an error in a change of 23%, against a bar of 9% and 39% for predicting no change", "least_change_taken_as_resolved": "26%"}, "mean bond length": {"bar": "missed, with an error in a change of 2.7% among films, against a bar of 2% and 22% for predicting no change", "least_change_taken_as_resolved": "4%"}, "mean coordination number": {"bar": "missed, with an error in a change of 13% (15% among films), against a bar of 10% and 69% for predicting no change", "least_change_taken_as_resolved": "17%"}}}, "atoms_in_the_cell": {"Al": 16, "O": 66, "Si": 21}, "density_g_per_cm3": 2.57, "youngs_modulus_gpa": 90.29, "mean_coordination": 4.081, "mean_bond_length_angstrom": 1.693, "formation_energy_ev_per_atom": -3.018, "bulk_modulus_gpa": 53.849, "shear_modulus_gpa": 36.988, "failures": [], "structure_from_the_learned_potential": {"cubic_cell_side_angstrom": 11.075, "positions_angstrom": {"Al": [[8.644, 6.467, 7.531], [5.922, 0.088, 7.176], [0.983, 3.774, 6.403], [2.977, 11.02, 5.593], [7.095, 4.691, 9.548], [2.419, 9.776, 2.857], [3.533, 6.889, 2.055], [10.553, 5.131, 4.729], [7.983, 0.484, 4.633], [9.183, 2.568, 6.292], [9.786, 1.815, 0.691], [6.132, 2.458, 6.025], [10.894, 8.228, 8.443], [9.475, 0.14, 7.525], [1.044, 3.8, 0.006], [3.763, 9.674, 8.274]], "O": [[10.701, 2.729, 10.34], [1.283, 10.481, 5.758], [3.632, 8.813, 9.865], [9.266, 0.846, 5.857], [5.795, 1.87, 7.69], [7.048, 7.715, 3.112], [3.569, 8.449, 7.031], [5.359, 8.049, 5.156], [10.088, 6.777, 8.374], [9.326, 2.1, 8.006], [5.691, 9.76, 8.354], [6.53, 5.752, 4.886], [4.394, 5.728, 9.583], [2.355, 0.288, 2.257], [9.206, 0.322, 0.002], [2.046, 2.578, 0.727], [4.677, 7.273, 0.601], [3.218, 8.664, 1.697], [4.692, 6.508, 3.216], [4.942, 3.345, 5.298], [6.098, 3.335, 9.777], [1.387, 0.215, 10.932], [10.431, 3.552, 5.711], [10.796, 6.496, 3.353], [7.803, 9.357, 10.016], [10.938, 0.536, 8.758], [3.322, 1.311, 4.665], [9.006, 5.809, 5.728], [3.332, 9.557, 4.469], [8.558, 4.398, 3.644], [0.531, 4.285, 3.589], [8.03, 1.818, 3.559], [0.333, 9.168, 9.755], [2.632, 5.799, 7.652], [0.103, 4.829, 1.031], [8.629, 2.979, 1.264], [9.467, 8.524, 2.494], [3.793, 3.491, 8.451], [3.707, 3.411, 3.078], [7.635, 7.914, 7.74], [4.708, 10.347, 0.601], [2.719, 7.057, 5.188], [4.181, 10.921, 6.867], [1.016, 7.997, 7.008], [0.971, 8.88, 2.905], [7.488, 9.8, 1.464], [10.553, 8.54, 4.95], [11.046, 1.397, 1.767], [4.443, 1.251, 9.83], [6.724, 5.803, 10.798], [7.8, 10.649, 7.741], [2.232, 10.55, 8.495], [2.064, 6.1, 2.13], [7.883, 5.045, 8.133], [7.949, 9.97, 4.073], [6.715, 0.593, 10.873], [4.906, 1.936, 1.23], [0.774, 2.991, 7.949], [6.538, 0.783, 5.627], [10.299, 9.605, 7.278], [2.394, 3.543, 5.533], [1.929, 4.732, 9.936], [0.696, 5.577, 6.056], [6.361, 3.633, 2.534], [7.642, 3.444, 5.894], [4.556, 4.701, 0.964]], "Si": [[7.255, 9.253, 8.5], [3.132, 4.919, 8.933], [5.935, 7.014, 4.045], [10.745, 8.155, 3.374], [4.855, 3.397, 1.955], [7.842, 4.888, 5.029], [5.158, 0.774, 0.15], [4.978, 2.524, 8.97], [0.326, 9.276, 6.094], [4.069, 8.894, 0.287], [0.691, 5.347, 2.416], [1.467, 1.148, 1.228], [1.867, 6.617, 6.503], [3.536, 2.898, 4.633], [1.054, 10.593, 9.55], [7.908, 3.146, 2.672], [7.86, 10.551, 0.076], [7.964, 9.024, 2.796], [5.145, 5.82, 11.01], [3.796, 8.281, 5.47], [10.774, 2.201, 8.804]]}}, "structure_relaxed_by_dft": {"cubic_cell_side_angstrom": 11.031, "positions_angstrom": {"Al": [[8.628, 6.388, 7.531], [5.91, 0.067, 7.153], [0.969, 3.793, 6.385], [2.945, 10.995, 5.595], [7.191, 4.59, 9.603], [2.425, 9.75, 2.847], [3.519, 6.828, 2.033], [10.489, 5.101, 4.684], [7.943, 0.484, 4.6], [9.145, 2.557, 6.278], [9.752, 1.817, 0.692], [6.094, 2.446, 6.015], [10.85, 8.193, 8.441], [9.419, 0.135, 7.498], [1.027, 3.816, 11.023], [3.748, 9.616, 8.245]], "O": [[10.659, 2.717, 10.308], [1.253, 10.46, 5.756], [3.584, 8.776, 9.84], [9.221, 0.84, 5.83], [5.78, 1.847, 7.673], [7.027, 7.651, 3.084], [3.546, 8.379, 7.009], [5.336, 8.034, 5.111], [10.064, 6.73, 8.373], [9.27, 2.076, 7.99], [5.657, 9.688, 8.347], [6.49, 5.724, 4.892], [4.395, 5.746, 9.519], [2.378, 0.305, 2.241], [9.18, 0.317, 0.015], [2.034, 2.621, 0.752], [4.69, 7.248, 0.597], [3.215, 8.611, 1.709], [4.668, 6.446, 3.2], [4.924, 3.357, 5.286], [6.095, 3.303, 9.779], [1.401, 0.269, 10.881], [10.387, 3.538, 5.689], [10.755, 6.479, 3.33], [7.81, 9.295, 9.965], [10.896, 0.529, 8.721], [3.272, 1.343, 4.684], [8.965, 5.782, 5.724], [3.305, 9.546, 4.461], [8.532, 4.392, 3.633], [0.489, 4.246, 3.528], [8.006, 1.809, 3.508], [0.35, 9.138, 9.743], [2.612, 5.76, 7.592], [0.041, 4.846, 0.978], [8.579, 2.994, 1.218], [9.429, 8.502, 2.458], [3.802, 3.487, 8.414], [3.687, 3.417, 3.064], [7.589, 7.82, 7.711], [4.7, 10.298, 0.617], [2.688, 7.051, 5.131], [4.177, 10.848, 6.831], [1.003, 7.975, 6.987], [0.974, 8.865, 2.892], [7.428, 9.754, 1.447], [10.491, 8.513, 4.927], [11.002, 1.405, 1.785], [4.401, 1.247, 9.803], [6.742, 5.771, 10.759], [7.747, 10.578, 7.693], [2.235, 10.52, 8.452], [2.049, 6.041, 2.072], [7.942, 4.93, 8.157], [7.898, 9.923, 4.05], [6.689, 0.571, 10.782], [4.909, 1.922, 1.242], [0.77, 2.984, 7.916], [6.507, 0.783, 5.597], [10.233, 9.557, 7.274], [2.382, 3.615, 5.507], [1.94, 4.733, 9.894], [0.664, 5.58, 6.006], [6.335, 3.653, 2.524], [7.608, 3.419, 5.871], [4.537, 4.687, 0.932]], "Si": [[7.219, 9.172, 8.462], [3.14, 4.917, 8.884], [5.907, 6.971, 4.025], [10.701, 8.136, 3.351], [4.831, 3.396, 1.94], [7.802, 4.863, 5.024], [5.142, 0.764, 0.151], [4.972, 2.511, 8.951], [0.301, 9.244, 6.08], [4.058, 8.848, 0.297], [0.656, 5.327, 2.372], [1.473, 1.177, 1.239], [1.85, 6.603, 6.458], [3.511, 2.928, 4.623], [1.063, 10.564, 9.518], [7.878, 3.155, 2.644], [7.837, 10.493, 0.063], [7.921, 8.976, 2.772], [5.157, 5.801, 10.94], [3.776, 8.26, 5.44], [10.73, 2.189, 8.773]]}}, "run_times": ["melt and quench on the learned potential PET-MAD-S 1.6 (with VASP's single points, to correct its pressure), 6 runs (98 to 103 atoms): 3,547 to 4,062 s each on 4 vCPUs (Intel Xeon).", "r²SCAN+rVV10 relaxation in VASP, 6 runs (98 to 103 atoms): 172 to 401 s each on 16 vCPUs (AMD EPYC, Intel Xeon).", "r²SCAN response to a field in VASP, 4 runs (98 to 103 atoms): 856 to 1,540 s each on 16 vCPUs (AMD EPYC).", "r²SCAN+rVV10 force constants in VASP, 4 runs (98 to 103 atoms): 443 to 659 s each on 16 vCPUs (AMD EPYC).", "r²SCAN+rVV10 elastic constants in VASP, 6 runs (98 to 103 atoms): 462 to 969 s each on 16 vCPUs (AMD EPYC, Intel Xeon).", "HSE06 levels in VASP, 4 runs (98 to 103 atoms): 60 to 290 s each on 16 vCPUs (AMD EPYC, Intel Xeon).", "r²SCAN optical spectrum in VASP, 4 runs (98 to 103 atoms): 376 to 1,149 s each on 16 vCPUs (AMD EPYC, Intel Xeon).", "r²SCAN response to a field in VASP (again, by damped steps, as the Born charges had missed their sum rule), 2 runs (98 to 103 atoms): 1,344 to 1,380 s each on 16 vCPUs (AMD EPYC, Intel Xeon)."]}